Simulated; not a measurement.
{"fragment": "SiH3SiH2SiH2", "formula": "Si3H7", "covered_by": "CH3*, 14 in the cell, or 10.3 a nm²", "face": "C54-TiSi₂(111)", "about": "Part of a network of reactions for the thermal atomic layer deposition of TiSi2 on itself. The slab was cut from the crystal at rev-vdW-DF2's lattice (a = 4.805, b = 8.267, c = 8.541 Å), and is 6.9 Å thick, with its lowest 42% of atoms held and Si outermost. In rev-vdW-DF2 it had the lowest surface energy of 26 endings of 9 low-index faces that aren't polar, each in its smallest cell, at chemical potentials midway between those of the film's equilibria with its two neighbouring solids. In rev-vdW-DF2's tests of this slab with Cl, CO and an adatom, a finer k-mesh than the energies' moved an energy of adsorption by up to 0.01 eV (1.1%), a wider cell (where the site was the same) by 0.006 eV (0.5%), and more held layers by 0.04 eV (3.5%), where the percentages are of those energies' mean size. The film is taken to be this form of the crystal, though it may grow in another, or be amorphous.", "method": "Plane-wave PAW DFT in our DFT code. rev-vdW-DF2 made the structures and vibrations, from starts that learned potentials proposed, and r²SCAN+rVV10, optB88-vdW and RPBE are single points on those structures. optB88-vdW is close kin to rev-vdW-DF2, so their agreement shows little. RPBE has no dispersion, so it binds large fragments too weakly, to the slab and to each other. A star marks what is adsorbed. Energies are electronic, with no zero-point energy unless they say so. PET-MAD ran with D3 dispersion. The slab is Ti24Si48, with its lowest 30 atoms held, in a cell of 1.36 nm² by 27.5 Å, with a dipole correction. Its k-mesh is 2×2 shifted for structures and 3×3 for energies, which are extrapolated from a Gaussian smearing of 0.2 eV. Each energy had a search for lower electronic states. rev-vdW-DF2's also tested for a magnet, and the other methods have spin only where it found one. In a bond or a structure the slab's atoms are marked (s) and the layer's (l), and z is from the slab's highest atom under the layer alone. Atoms count as bonded within 1.22 times the sum of their covalent radii plus 0.1 Å, and hollows of different stacking aren't told apart. Wavenumbers are with the slab held still, so by the reduced mass the stretch of a bond to one of its atoms is too low, by up to about half where that atom is much the lighter. The layer is held still too, so the stretch of a heavy atom's bond to one of its light atoms can be several times too low. The layer's copies are spectators, and whatever the equation names is added to them. Every structure has that same count, which stay whole on the slab but are arranged anew, and its energy is taken against the layer alone, as its own search arranged it, which needn't be the lowest way. What is added can squeeze the spectators into the rest of a small cell, which can cost more than on a wide face at this coverage. Only a metal atom that is added, bare or in a complex, may bond to spectators, and not if one of its ligands is their like. Any other bond to one counts as another species, and so as another step. Whether such a layer would form, or last at a process's temperature, isn't tested here.", "the_layer_alone_in_rev-vdW-DF2": {"copies_by_their_bonds": {"C to 1 Si": 9, "C to 1 Si and 1 Ti; H to 1 Ti": 3, "C to 1 Si and 1 Ti": 1, "C to 1 Si and 2 Ti; H to 1 Ti (×2)": 1}, "it_rebuilds_the_face": "It moves atoms of the slab by up to about 1.6 Å."}, "known_errors": ["Against 9 binding energies of H, O and small molecules on Ru, Rh and Ir, derived from measurements, the mean absolute error was 0.33 eV (29% of the mean size) in rev-vdW-DF2, 0.49 (43%) in r²SCAN+rVV10, 0.33 (29%) in optB88-vdW and 0.29 (25%) in RPBE. In rev-vdW-DF2, all of them were too strong. RPBE's error is mostly that of NH₃ and two alkanes, which it binds too weakly or not at all. In rev-vdW-DF2, 7 differences between them of over 0.2 eV (0.61 on average) were 25% off, and 100% had the right sign. So rev-vdW-DF2 missed our pass mark (0.2 eV and 25%, with differences under 50% off and 85% right in sign). Trends between faces are barely tested. No measured case had a halogen, a precursor or a large ligand, or was on Mo or a compound.", "That check is of clean faces. Among spectators only two values were checked, water's binding among O on Ru and CO's barrier to burning among O on Rh (with 0.44 of a layer, against the measured 0.5), and the mean absolute error was 0.18 eV (20% of the mean size) in rev-vdW-DF2, 0.33 (37%) in r²SCAN+rVV10, 0.18 (21%) in optB88-vdW and 0.27 (30%) in RPBE. These are too few for a pass.", "A lower arrangement may exist. A fragment that is no step's reactant has seldom had such a start.", "Of 161 random states and tops on covered faces, a search twice as long from another seed found one lower by over 0.1 eV for 29 (18%), by 1.12 eV at most, and only a higher one for 25. It found one for 1 of the 2 that had none.", "In 14 random cases with no spin in the narrower cells, VASP's r²SCAN+rVV10 gave the saddles' heights over their two ends within 0.008 eV of this program's on average (1.0% of their mean size), and 0.04 eV at worst."], "search": "The learned potential PET-MAD relaxed 124 starts, and then 128 changes to the lowest. Some were set aside, as two spectators came within bonding distance (41 starts); one of the slab's atoms left its site (22 starts); a spectator broke up (4 starts); it broke up (3 starts); a spectator rose out of contact with the slab (2 starts). Another learned potential relaxed the lowest again. DFT relaxed 4 of the proposed structures.", "reaction": "3 SiH4(g) → SiH3SiH2SiH2* + 2.5 H2(g)", "its_energy_eV": {"covered": {"rev-vdW-DF2": 0.33, "r²SCAN+rVV10": 0.36, "optB88-vdW": 0.28, "RPBE": 1.35, "range": "1.07 eV, 184% of their mean size (0.08 eV without RPBE)", "signs": "agree"}, "clean": {"rev-vdW-DF2": -0.8, "r²SCAN+rVV10": -0.8, "optB88-vdW": -0.6, "RPBE": 0.43}}, "rise_from_the_clean_face_eV": {"rev-vdW-DF2": 1.13, "r²SCAN+rVV10": 1.15, "optB88-vdW": 0.88, "RPBE": 0.92, "range": "0.27 eV, 26% of their mean size (0.27 eV without RPBE)", "signs": "agree"}, "in_rev-vdW-DF2": {"bonded": "Si to 1 Si", "bonded_on_the_clean_face": "Si to 1 Si and 1 Ti; Si to 1 Ti; H to 1 Si and 1 Ti", "bonds_to_the_slab_Å": {"Si1–Si(s)": [2.46]}, "own_bonds_Å": {"Si1–H2": 1.51, "Si1–H3": 1.51, "Si1–Si4": 2.37, "Si4–H5": 1.5, "Si4–H6": 1.5, "Si4–Si7": 2.35, "Si7–H8": 1.49, "Si7–H9": 1.5, "Si7–H10": 1.5}, "bader_charge_e": -0.18, "bader_charges_e": {"Si1": 1.19, "Si4": 1.24, "Si7": 1.91}, "work_function_eV": {"the_layer_alone": 3.66, "with_it": 4.05}, "wavenumbers_cm-1": "39 49 80 87 114 121 143 223 333 364 394 433 479 495 638 653 704 738 850 894 898 917 919 2062 2080 2117 2124 2134 2145 2154", "to_the_nearest_spectators_Å": ["H2–H(l) 2.10", "Si1–H(l) 2.75", "H10–H(l) 2.77"], "structure_Å": "Si1 0.00 0.00 2.18; H2 0.39 -1.45 2.32; H3 1.12 0.71 2.90; Si4 -1.68 0.19 3.84; H5 -3.07 -0.15 3.39; H6 -1.73 1.58 4.40; Si7 -1.08 -1.37 5.48; H8 0.33 -1.13 5.94; H9 -1.98 -1.35 6.67; H10 -1.14 -2.74 4.87; Si(s) -0.09 0.54 -0.21; H(l) 1.17 -3.19 1.44; H(l) -2.12 -1.71 1.83; H(l) -1.72 -4.48 2.80"}, "notes_on_the_results": {"doubts": ["SiH3SiH2SiH2*, with the layer, moves an atom of the slab by about 1.91 Å, so it doesn't simply lie on the face as that was cut."]}, "run_times": ["a search for a fragment's layers with the learned potential PET-MAD (168 atoms): 6,295 s on 16 vCPUs (AMD EPYC).", "anneals by molecular dynamics, and relaxations with a learned potential, and not DFT (128 atoms): 128 s on one shared H100.", "relaxations with a learned potential, and not DFT, 2 runs (128 to 138 atoms): 1 to 2 s each on one shared H100.", "rev-vdW-DF2 relaxation of a slab in our DFT code, 9 runs (128 to 138 atoms): 101 to 875 s each on 16 vCPUs (AMD EPYC, Intel Xeon).", "rev-vdW-DF2 single point on a slab in our DFT code, with a search for lower electronic states, 4 runs (128 to 138 atoms): 39 to 401 s each on 16 vCPUs (AMD EPYC).", "a search for a fragment's poses with the learned potential PET-MAD (82 atoms): 626 s on 16 vCPUs (AMD EPYC).", "a search for a fragment's poses among spectators with the learned potential PET-MAD (138 atoms): 2,231 s on 16 vCPUs (AMD EPYC).", "r²SCAN+rVV10 single point on a slab in our DFT code, with a search for lower electronic states, 2 runs (128 to 138 atoms): 388 to 410 s each on 16 vCPUs (Intel Xeon).", "optB88-vdW single point on a slab in our DFT code, with a search for lower electronic states, 2 runs (128 to 138 atoms): 56 to 176 s each on 16 vCPUs (AMD EPYC, Intel Xeon).", "RPBE single point on a slab in our DFT code, with a search for lower electronic states, 2 runs (128 to 138 atoms): 36 to 42 s each on 16 vCPUs (AMD EPYC).", "rev-vdW-DF2 force constants of an adsorbate by finite differences in our DFT code, 2 runs (138 atoms): 490 to 1,332 s each on 16 vCPUs (AMD EPYC, Intel Xeon)."]}